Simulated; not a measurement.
{"formula": "Nb2Co2Ir", "space_group": "P4/mbm", "property": "relaxed structure and formation energy", "method": {"name": "r²SCAN", "program": "dft", "known_error": "On magnetic metals in our tests, it missed measured formation enthalpies by 0.08 eV per atom and volumes by 2% on average. Its competing phases and elements may have used any of our builds. Put on one zero, their energies agreed within 0.13 meV per atom in nine of ten, but about one magnetic run in fifty ended in another state."}, "notes": ["A learned potential took the relaxation's first steps, and DFT finished it. No distortion of lower symmetry was looked for, except any that an order of spins or orbitals brings, so the crystal may be unstable against one.", "The values with spin–orbit coupling rest on a further run, with no atom moved and the spins started along c. All the others leave it out.", "The hull is built from a list of measured and predicted phases of these elements, in the same method. Most of those were relaxed by a learned potential and then loosely by DFT, which in a few left the potential's cell as it was.", "In our tests the cohesive energies of 22 transition metals missed by 0.4 eV per atom on average, and a compound carries its elements' errors in proportion.", "The states at the Fermi level are averaged over about 0.1 eV.", "The formation energy is relative to bcc Nb, ferromagnetic fcc Co (lower in r²SCAN than its usual form) and fcc Ir.", "Our list of phases has no other structure of this formula, so none was compared.", "r²SCAN puts the magnetic metals Cr, Fe and Co too low in energy beside many of their compounds, so one that has been made can seem unstable, most of all where that element is among its competing phases. In our tests, the formation energies of CoSb, Co₂P, Zr₂Co, HfCo₂, FeGe, FeSi and Cr₃Si lay about 0.1 to 0.2 eV per atom above measured ones, but those of Pt's alloys with Cr or Fe (CrPt₃, FePt, FePt₃ and Fe₃Pt) lay about as far below.", "r²SCAN can give a metal moments that are too large, or that the real one lacks, and can choose the wrong order."], "structure": {"cell": {"a": 6.762, "c": 3.086}, "sites": [["Nb", "4g", 0.1823, 0.6823, 0], ["Co", "4h", 0.3805, 0.8805, 0.5], ["Ir", "2b", 0, 0, 0.5]], "relaxed_in": "r²SCAN", "before_relaxation": {"source": "a calculated one from the Alexandria database", "space_group": "P4/mbm", "cell": {"a": 6.807, "c": 3.072}, "sites": [["Nb", "4g", 0.1766, 0.6766, 0], ["Co", "4h", 0.3743, 0.8743, 0.5], ["Ir", "2b", 0, 0, 0.5]]}}, "values": {"formation_energy_eV_per_atom": -0.259, "energy_above_hull_meV_per_atom": 54, "cohesive_energy_eV_per_atom": 6.15, "band_gap_eV": 0.0, "states_at_fermi_level_per_eV_per_atom": 0.42, "unenhanced_sommerfeld_coefficient_mJ_per_K2_per_mol_of_atoms": 0.98, "density_g_per_cm3": 11.67, "volume_Å3_per_atom": 14.11, "magnetic_order": "antiferromagnetic", "kind_of_order_is_decided_in_this_method": true, "net_moment_μB_per_formula_unit": 0.0, "formation_energy_with_spin_orbit_eV_per_atom": -0.262, "band_gap_with_spin_orbit_eV": 0.0, "states_at_fermi_level_with_spin_orbit_per_eV_per_atom": 0.43, "dimensions_of_bonding": 3, "is_polar": false, "nearest_neighbours_Å": {"Co–Co": 2.28, "Nb–Co": 2.44, "Co–Ir": 2.7}, "neighbours": {"Nb": "6 Co (2 at 2.44 and 4 at 2.59 Å), 4 Ir at 2.92 Å and 2 Nb at 3.09 Å", "Co": "1 Co at 2.28 Å, 6 Nb (2 at 2.44 and 4 at 2.59 Å) and 2 Ir at 2.70 Å", "Ir": "4 Co at 2.70 Å, 8 Nb at 2.92 Å and 2 Ir at 3.09 Å"}, "lowest_mixture_of_other_formulas": [{"formula": "Nb3Ir", "space_group": "Pm-3n", "share_of_atoms": 0.4, "formation_energy_eV_per_atom": -0.487, "structure_is_from": "the Materials Project"}, {"formula": "Co", "share_of_atoms": 0.4}, {"formula": "NbIr", "space_group": "Cmcm", "share_of_atoms": 0.2, "formation_energy_eV_per_atom": -0.59}], "energy_above_that_mixture_meV_per_atom": 54}, "run_times": {"relaxation_and_ground_state": ["The learned potential PET-OMat, first guess at the structure, which DFT may not use (10 atoms): 10 s on 4 vCPUs (AMD EPYC).", "r²SCAN single point, 7 runs (10 atoms): from 13 s (288 k-points, light settings) to 84 s (288 k-points, spin-polarised, light settings) on 4 vCPUs (AMD EPYC), summing to 3.9 min.", "r²SCAN single point, 7 runs (spin-polarised): from 12 s to 23 s (both of those: 20 atoms, 144 k-points, light settings) on 16 vCPUs (AMD EPYC), summing to 2.1 min.", "r²SCAN relaxation, 4 runs (spin-polarised): from 12 s (10 atoms, 256 k-points, 5 steps) to 36 s (20 atoms, 144 k-points, 6 steps) on 16 vCPUs (AMD EPYC), summing to 1.9 min.", "r²SCAN relaxation (10 atoms, 256 k-points, 6 steps): 24 s on 4 vCPUs (AMD EPYC).", "r²SCAN single point, 2 runs (20 atoms, 160 k-points, spin-polarised, light settings): 91 s to 2.8 min each on 16 vCPUs (AMD EPYC).", "r²SCAN single point with band energies (10 atoms, 648 k-points, bands at 262 k-points, spin-polarised): 24 s on 16 vCPUs (AMD EPYC).", "r²SCAN single point with density of states (10 atoms, 250 k-points, 2,000-point k-mesh for the density of states, spin-polarised): 18 s on 16 vCPUs (AMD EPYC).", "r²SCAN+SOC single point with density of states (10 atoms, 250 k-points, 2,000-point k-mesh for the density of states): 49 s on 16 vCPUs (AMD EPYC).", "Together these used 2.9 vCPU-hours."]}}